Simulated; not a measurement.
{"formula": "Cs2In2(Te4O10)(TeO3)2", "space_group": "P-1", "property": "the gap and the moments in a hybrid functional", "method": {"name": "a hybrid functional, starting from the crystal as relaxed in r²SCAN", "program": "dft", "settings": {"hybrid": "B3LYP"}, "run_in": "B3LYP", "as_run": ["The DFT code calculated the crystal as relaxed in r²SCAN, with no atom moved, in B3LYP, which has 20% exact exchange at every range, with parameters fitted to molecules."], "in_general": "Bands and any moments are made self-consistent in the hybrid from the ground state's magnetic order, with atoms held and without spin–orbit coupling. The less a crystal screens, the more exact exchange it needs. In our tests against 125 nonmagnetic solids' measured gaps, HSE06 was mostly nearer where PBE0 gave under 5 eV, which averaged 0.5 too wide. PBE0 was nearer above. Beyond 6.5 eV both fell short. The DFT code gives the levels and the moments, and our own scripts find the band edges among them."}, "notes": ["The DFT code calculated the crystal as relaxed in r²SCAN, with no atom moved, in B3LYP, which has 20% exact exchange at every range, with parameters fitted to molecules."], "values": {"band_gap_by_B3LYP_in_eV": 4.76}, "structure": {"cell": {"a": 5.831, "b": 7.849, "c": 11.349, "alpha": 79.27, "beta": 89.44, "gamma": 70.03}, "sites": [["Cs", "2i", 0.1743, 0.6128, 0.3385], ["In", "1a", 0, 0, 0], ["In", "1f", 0.5, 0, 0.5], ["Te", "2i", 0.0721, 0.8276, 0.6524], ["Te", "2i", 0.2191, 0.5136, 0.9206], ["Te", "2i", 0.4856, 0.0227, 0.1655], ["O", "2i", 0.1108, 0.4708, 0.1016], ["O", "2i", 0.1683, 0.222, 0.4278], ["O", "2i", 0.1724, 0.7611, 0.9194], ["O", "2i", 0.2278, 0.5778, 0.7341], ["O", "2i", 0.2413, 0.127, 0.9025], ["O", "2i", 0.2761, 0.8928, 0.1477], ["O", "2i", 0.2884, 0.8168, 0.5296], ["O", "2i", 0.4076, 0.0775, 0.6733]], "relaxed_in": "r²SCAN", "starting_structure": "a measured one from the Crystallography Open Database"}, "notes_on_the_results": {"notes": ["Band gap (B3LYP): 4.76 eV, indirect, from a point near k = (0.22, 0.54, 0.47) to a point near k = (0.5, 0.3, 0.33). The least direct gap is 4.81 eV, at a point near k = (0.43, 0.62, 0.54). r²SCAN's own gap is 3.55 eV, and its least direct gap is 3.60 eV. Here k is in the reciprocal axes of the conventional cell."]}, "run_times": {"this_calculation": ["B3LYP single point with band energies (26 atoms, 18 k-points, bands at 9 k-points): 87 s on 16 vCPUs (Intel Xeon)."]}}